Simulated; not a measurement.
{"formula": "SrLa3Mn3CrO12", "space_group": "R3", "property": "phonon spectrum", "method": {"name": "harmonic phonons by finite displacements in r²SCAN+U", "program": "The DFT code for the forces and phonopy 4.13 for the interpolation, with our own scripts for the force constants and sums", "known_error": "In our tests of r²SCAN on magnetic insulators, mostly with a U, the highest optical frequency at Γ, without any longitudinal shift, was typically 1% from the measured one and at worst 35% (17 crystals), and the entropy, which lacks the spins' part, up to 22% too low (4)."}, "notes": ["The force constants are from frozen waves at 4 distinct wavevectors, on a superlattice that is at least 11 Å across.", "The LO–TO splitting is from Born charges and ε∞ found by perturbation theory with PBEsol+U, on the crystal as relaxed in PBEsol+U, with a U of 2.8 eV on Cr and 3.9 eV on Mn, so the longitudinal modes and the highest frequency are less sure than the rest.", "The sums over the modes are given whether or not the crystal survives to each temperature, and leave out anharmonicity, thermal expansion and the spins' part.", "The forces are those of its calculated ferrimagnetic order at 0 K.", "An instability between the calculated wavevectors could be missed, as could a weak one to a uniform strain.", "The Debye temperature is that of a Debye spectrum with the same mean frequency, and can lie far from the usual one, which rests on the sound waves.", "The dispersion's lines are in the reciprocal axes of the conventional cell, and run from Γ up to the wave that doubles the primitive cell. A point with * is interpolated, which is least sure for the lowest branches, and can make a real mode imaginary. At ζ = 0 the longitudinal modes have their shift for that direction.", "Wavevectors q are in the reciprocal axes of the conventional cell.", "The remaining notes are on the crystal's structure and ground state.", "In our tests on oxides, the gap in r²SCAN with a U missed measured ones by 0.5 eV on average, and was about as often too wide as too narrow.", "r²SCAN+U can choose the wrong magnetic order, or give one to a crystal that really has none."], "values": {"has_imaginary_modes": false, "highest_frequency_cm-1": 728, "optical_frequencies_at_gamma_cm-1": [40, 40, 106, 106, 111, 111, 113, 117, 125, 140, 158, 158, 168, 168, 188, 188, 200, 200, 229, 253, 263, 269, 269, 285, 291, 291, 311, 324, 324, 328, 349, 349, 366, 379, 385, 385, 386, 402, 402, 406, 406, 426, 426, 445, 457, 483, 483, 496, 510, 510, 512, 556, 556, 556, 574, 574, 727], "frequencies_at_zone_boundary_cm-1": {"q = (0, 1/2, 1)": [61, 82, 86, 91, 100, 104, 111, 112, 119, 125, 125, 132, 155, 162, 176, 180, 184, 192, 201, 237, 240, 244, 250, 257, 266, 271, 278, 296, 301, 307, 313, 317, 324, 328, 344, 350, 357, 366, 377, 384, 397, 405, 416, 425, 458, 469, 483, 490, 492, 502, 505, 520, 528, 543, 553, 556, 559, 566, 574, 713], "q = (0, 0, 3/2)": [63, 63, 69, 69, 93, 93, 108, 111, 115, 115, 116, 122, 160, 160, 171, 171, 182, 182, 182, 184, 184, 196, 238, 250, 280, 280, 288, 288, 317, 320, 320, 326, 335, 351, 351, 365, 384, 384, 393, 393, 400, 417, 417, 421, 421, 422, 429, 442, 486, 486, 500, 514, 514, 537, 548, 548, 577, 577, 684, 727], "q = (1/2, 0, 1/2)": [77, 83, 85, 88, 104, 106, 108, 111, 120, 123, 128, 133, 163, 175, 184, 186, 189, 196, 207, 208, 238, 248, 250, 256, 263, 270, 271, 279, 291, 298, 312, 323, 329, 341, 348, 358, 368, 374, 378, 381, 387, 401, 416, 422, 462, 468, 484, 490, 494, 507, 516, 526, 532, 540, 543, 551, 570, 573, 575, 707]}, "dispersion_cm-1": {"(ζ, 0, 0)": {"ζ = 0": [0, 0, 0, 40, 42, 106, 106, 111, 111, 113, 117, 125, 140, 158, 159, 168, 185, 188, 196, 200, 201, 229, 253, 263, 269, 271, 285, 291, 299, 311, 324, 324, 328, 349, 354, 366, 379, 385, 386, 401, 402, 405, 406, 426, 426, 436, 445, 457, 483, 483, 496, 510, 512, 528, 556, 556, 556, 574, 625, 727], "ζ = 3/4*": [60, 74, 84, 88, 92, 105, 111, 117, 118, 124, 130, 133, 154, 158, 161, 171, 175, 181, 186, 201, 214, 224, 256, 262, 270, 274, 286, 290, 297, 311, 320, 326, 332, 337, 349, 357, 366, 373, 380, 389, 398, 404, 414, 427, 445, 458, 467, 477, 483, 489, 501, 517, 530, 533, 554, 564, 567, 568, 607, 718], "ζ = 3/2": [61, 82, 86, 91, 100, 104, 111, 112, 119, 125, 125, 132, 155, 162, 176, 180, 184, 192, 201, 237, 240, 244, 250, 257, 266, 271, 278, 296, 301, 307, 313, 317, 324, 328, 344, 350, 357, 366, 377, 384, 397, 405, 416, 425, 458, 469, 483, 490, 492, 502, 505, 520, 528, 543, 553, 556, 559, 566, 574, 713]}, "(ζ, ζ, 0)": {"ζ = 0": [0, 0, 0, 40, 42, 106, 106, 111, 111, 113, 117, 125, 140, 158, 159, 168, 185, 188, 196, 200, 201, 229, 253, 263, 269, 271, 285, 291, 299, 311, 324, 324, 328, 349, 354, 366, 379, 385, 386, 401, 402, 405, 406, 426, 426, 436, 445, 457, 483, 483, 496, 510, 512, 528, 556, 556, 556, 574, 625, 727], "ζ = 1/3*": [79, 83, 86, 92, 96, 99, 109, 114, 122, 128, 130, 133, 166, 172, 177, 194, 198, 209, 218, 223, 231, 240, 243, 248, 253, 265, 275, 278, 301, 309, 316, 318, 324, 338, 345, 352, 366, 380, 384, 388, 396, 402, 406, 409, 462, 472, 485, 491, 501, 503, 517, 524, 531, 545, 548, 551, 557, 572, 576, 707], "ζ = 1/2": [61, 82, 86, 91, 100, 104, 111, 112, 119, 125, 125, 132, 155, 162, 176, 180, 184, 192, 201, 237, 240, 244, 250, 257, 266, 271, 278, 296, 301, 307, 313, 317, 324, 328, 344, 350, 357, 366, 377, 384, 397, 405, 416, 425, 458, 469, 483, 490, 492, 502, 505, 520, 528, 543, 553, 556, 559, 566, 574, 713]}, "(0, 0, ζ)": {"ζ = 0": [0, 0, 0, 40, 40, 106, 106, 111, 111, 116, 122, 126, 158, 158, 168, 168, 176, 188, 188, 200, 200, 229, 253, 269, 269, 270, 285, 291, 291, 311, 324, 324, 337, 349, 349, 372, 380, 385, 385, 397, 402, 402, 406, 406, 426, 426, 445, 457, 483, 483, 496, 510, 510, 537, 556, 556, 574, 574, 664, 727], "ζ = 3/4*": [33, 35, 63, 63, 72, 91, 91, 114, 114, 119, 121, 128, 158, 159, 172, 172, 178, 179, 183, 194, 197, 220, 233, 264, 272, 275, 290, 291, 303, 319, 321, 323, 339, 350, 350, 368, 384, 384, 388, 396, 396, 407, 411, 412, 424, 425, 439, 452, 485, 485, 498, 512, 512, 537, 551, 552, 575, 576, 673, 728], "ζ = 3/2": [63, 63, 69, 69, 93, 93, 108, 111, 115, 115, 116, 122, 160, 160, 171, 171, 182, 182, 182, 184, 184, 196, 238, 250, 280, 280, 288, 288, 317, 320, 320, 326, 335, 351, 351, 365, 384, 384, 393, 393, 400, 417, 417, 421, 421, 422, 429, 442, 486, 486, 500, 514, 514, 537, 548, 548, 577, 577, 684, 727]}}, "density_of_states": {"bin_width_cm-1": 40, "percent_of_modes": [0, 3, 12, 8, 8, 5, 8, 8, 8, 8, 5, 5, 8, 8, 5, 0, 0, 1, 0]}, "mean_frequency_cm-1": 317, "mean_frequency_by_element_cm-1": {"Sr": 136, "La": 125, "Mn": 313, "Cr": 321, "O": 381}, "debye_temperature_of_the_mean_frequency_K": 608, "widest_gap_cm-1": 22, "branch_groups": [{"branches": 59, "range_cm-1": [0, 684], "kinetic_energy_percent": {"O": 59, "La": 15, "Mn": 15}}, {"branches": 1, "range_cm-1": [706, 728], "kinetic_energy_percent": {"O": 94}}], "zero_point_energy_meV_per_atom": 58.9, "vibrational_free_energy_meV_per_atom": {"50 K": 59, "100 K": 57, "200 K": 47, "298 K": 29, "600 K": -63, "1000 K": -243}, "vibrational_entropy_J_per_K_mol_atoms": {"50 K": 1.4, "100 K": 5.3, "200 K": 13.9, "298 K": 21.2, "600 K": 36.6, "1000 K": 48.9}, "isochoric_heat_capacity_J_per_K_mol_atoms": {"50 K": 3.2, "100 K": 8.6, "200 K": 16.3, "298 K": 20.1, "600 K": 23.5, "1000 K": 24.4}, "isochoric_specific_heat_at_298_K_J_per_g_K": 0.44, "mean_on_site_force_constant_N_per_m": {"Sr": 111, "La": 161, "Mn": 363, "Cr": 353, "O": 157}, "rms_displacement_along_one_axis_at_298_K_Å": {"Sr": 0.079, "La": 0.072, "Mn": 0.055, "Cr": 0.054, "O": 0.09}, "rms_displacement_along_one_axis_at_0_K_Å": {"Sr": 0.04, "La": 0.034, "Mn": 0.035, "Cr": 0.035, "O": 0.059}, "rms_displacement_by_axis_at_298_K_Å": {"Sr": {"c": 0.084, "perpendicular to c": 0.077}, "La": {"c": 0.073, "perpendicular to c": 0.071}, "Mn": {"c": 0.055, "perpendicular to c": 0.055}, "Cr": {"c": 0.055, "perpendicular to c": 0.054}, "O": {"c": 0.097, "perpendicular to c": 0.087}}}, "structure": {"cell": {"a": 5.517, "c": 26.697}, "sites": [["Sr", "3a", 0, 0, 0.0002], ["La", "3a", 0, 0, 0.252], ["La", "3a", 0, 0, 0.4993], ["La", "3a", 0, 0, 0.7481], ["Mn", "3a", 0, 0, 0.3752], ["Mn", "3a", 0, 0, 0.6252], ["Mn", "3a", 0, 0, 0.8744], ["Cr", "3a", 0, 0, 0.1249], ["O", "9b", 0.0033, 0.5577, 0.4999], ["O", "9b", 0.0103, 0.5451, 0.0012], ["O", "9b", 0.114, 0.3405, 0.085], ["O", "9b", 0.1169, 0.3399, 0.5806]], "relaxed_in": "r²SCAN+U (U = 1.7 eV on Mn and 1 eV on Cr)", "starting_structure": "a calculated one from the Alexandria database"}, "ground_state": {"method": "r²SCAN+U", "program": "dft", "energy_above_hull_meV_per_atom": 9, "magnetic_order": "ferrimagnetic"}, "notes_on_the_results": {"notes": ["The optical frequencies at Γ are without the shift of the longitudinal modes, which takes none above the highest.", "The zone's boundary is listed only where a wave doubles the cell. The softest mode there has 55% of its kinetic energy on La and 36% on O. O moves furthest."]}, "run_times": {"this_property": ["r²SCAN+U single point, 181 runs (spin-polarised): from 40 s (20 atoms, 256 k-points) to 4.8 min (40 atoms, 128 k-points) on 16 vCPUs, summing to 7.7 h.", "PBEsol+U single point, 3 runs (20 atoms, spin-polarised): from 14 s (25 k-points, light settings) to 24 s (49 k-points) on 4 vCPUs (AMD EPYC), summing to 53 s.", "PBEsol+U single point, 2 runs (20 atoms, spin-polarised): 21 s (196 k-points) and 23 s (200 k-points) on 16 vCPUs (AMD EPYC).", "PBEsol+U relaxation (20 atoms, 81 k-points, spin-polarised, 7 steps): 26 s on 16 vCPUs (AMD EPYC).", "PBEsol+U search for the lowest filling of the orbitals (20 atoms, 16 k-points, spin-polarised, light settings): 31 s on 4 vCPUs (AMD EPYC).", "PBEsol+U single point with band energies, 3 runs (20 atoms, 196 k-points, spin-polarised): from 32 s (bands at 45 k-points) to 38 s (bands at 101 k-points) on 16 vCPUs (AMD EPYC), summing to 1.8 min.", "PBEsol+U DFPT permittivity and Born charges with their ground state (20 atoms, 196 k-points, further k-points of its own for the field's response, spin-polarised): 3.1 min on 16 vCPUs (AMD EPYC).", "phonopy, phonon spectrum and thermal properties from given force constants (20 atoms): 9 s on 4 vCPUs (AMD EPYC).", "phonopy, phonon density of states from given force constants (20 atoms): 5 s on 4 vCPUs (AMD EPYC).", "phonopy, phonon dispersion from given force constants (20 atoms): 1 s on 4 vCPUs (AMD EPYC).", "Together these used 125 vCPU-hours."]}}